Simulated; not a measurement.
{"formula": "Ag3CrO4F", "space_group": "P-43m", "property": "Seebeck coefficient against doping and temperature", "of": {"carriers": "holes"}, "method": {"name": "Boltzmann equation at a constant relaxation time, on r²SCAN's bands with spin–orbit coupling", "program": "The DFT code and BoltzTraP2 26.3.1", "known_error": "In our only tests with gaps over 1 eV in r²SCAN, on three oxides and TiCoSb, whose gaps reach 2.2 eV, it fell short of all 14 measured coefficients, typically by a third."}, "notes": ["BoltzTraP2 interpolated the bands from 58 k-points that symmetry leaves distinct, and misses further points near the edges by about 1 meV.", "Each mass is that of one parabolic band with as many holes and the same conductivity or Seebeck coefficient. Those are of the holes alone, and count the undoped crystal's own among them.", "While one sign of carrier conducts, the coefficient depends on how the relaxation time changes with energy, and not on its length. The second set of values has scattering in proportion to the density of states, which in doped crystals missed measurements by more, nearly always falling short, and sometimes had the wrong sign.", "Doping only moves the Fermi level in the static crystal's bands, which is crude at 10²¹ per cm³. Phonon drag and polarons are left out, and whether the crystal can be so doped or so heated isn't calculated.", "The remaining notes are on the crystal's structure and ground state.", "The gap in r²SCAN is typically 20 to 30% too narrow, by our tests."], "caution": "Some of these results are doubtful; see the notes after them.", "structure": {"cell": {"a": 5.033}, "sites": [["Ag", "3c", 0, 0.5, 0.5], ["Cr", "1a", 0, 0, 0], ["O", "4e", 0.1896, 0.1896, 0.1896], ["F", "1b", 0.5, 0.5, 0.5]], "relaxed_in": "r²SCAN", "starting_structure": "a calculated one, made by putting other elements into a structure from the Materials Project or the Crystallography Open Database and relaxing it with the learned potential PET-OMat"}, "values": {"net_doping_per_cm3": [1e+18, 1e+19, 1e+20, 1e+21], "seebeck_coefficient_microvolt_per_K": {"300 K": [640, 442, 249, 90], "600 K": [730, 532, 335, 151], "900 K": [764, 582, 384, 193]}, "seebeck_coefficient_with_scattering_by_density_of_states_microvolt_per_K": {"300 K": [584, 386, 196, 46], "600 K": [670, 472, 276, 94], "900 K": [710, 522, 324, 134]}, "conductivity_over_relaxation_time_1e18_per_ohm_m_s": {"300 K": [0.019, 0.19, 1.9, 16], "600 K": [0.016, 0.16, 1.6, 14], "900 K": [0.013, 0.13, 1.2, 11]}, "undoped_seebeck_coefficient_microvolt_per_K": {"900 K": 252}, "undoped_seebeck_coefficient_with_scattering_by_density_of_states_microvolt_per_K": {"900 K": 443}, "undoped_conductivity_over_relaxation_time_1e18_per_ohm_m_s": {"900 K": 0.0023}, "undoped_carriers_of_each_sign_per_cm3": {"900 K": 1.2e+17}, "fermi_level_below_the_valence_band_top_eV": {"300 K": [-0.13, -0.07, 0.0, 0.1], "600 K": [-0.32, -0.2, -0.08, 0.07], "900 K": [-0.53, -0.35, -0.17, 0.02]}, "conductivity_mass_in_electron_masses": {"300 K": [1.5, 1.5, 1.5, 1.7], "600 K": [1.8, 1.8, 1.8, 2.0], "900 K": [2.2, 2.2, 2.3, 2.5]}, "seebeck_mass_in_electron_masses": {"300 K": [3.1, 3.1, 3.1, 3.2], "600 K": [3.1, 3.1, 3.1, 3.1], "900 K": [3.1, 3.1, 3.1, 3.0]}, "highest_power_factor_over_relaxation_time_1e10_W_per_m_K2_s": {"300 K": 15, "600 K": 32, "900 K": 42}, "doping_at_that_power_factor_per_cm3": {"300 K": 4e+20, "600 K": 8e+20, "900 K": 1e+21}, "seebeck_coefficient_at_that_power_factor_microvolt_per_K": {"300 K": 140, "600 K": 165, "900 K": 193}, "gap_of_these_bands_eV": 1.43}, "ground_state": {"method": "r²SCAN", "program": "dft", "energy_above_hull_meV_per_atom": 12, "magnetic_order": "none"}, "notes_on_the_results": {"notes": ["The undoped crystal's own electrons and holes change the coefficient by 10 μV/K or more up to 10¹⁸ per cm³ at 900 K, and the second set's often at heavier doping and lower temperature too. Those values hang on the gap, and on giving electrons and holes the same relaxation time. r²SCAN usually makes a gap too narrow. HSE06 gives these bands a gap of 2.45 eV.", "The bands have a gap of 1.43 eV, against a gap of 1.45 eV without spin–orbit coupling.", "Within 0.3 eV of their top, the valence bands have maxima at M (3 valleys). Valleys with a barrier of under 15 meV between them count as one.", "The undoped values hang on the gap, and the coefficient above all on the assumption that electrons and holes have the same relaxation time. At 300 and 600 K the gap is too wide for the sums to give them.", "The highest power factor is sought among the dopings of 10¹⁷ to 10²¹ per cm³ that give the coefficient the carriers' own sign, and leave the Fermi level within 0.5 eV of the gap. At 900 K it is still rising at one of those limits."]}, "run_times": {"this_property": ["r²SCAN+SOC single point with band energies, 2 runs (9 atoms, 5×5×5 k-mesh): 9 s (bands at 28 k-points) and 13 s (bands at 70 k-points) on 16 vCPUs.", "BoltzTraP2, band interpolation and Boltzmann transport (9 atoms, 18 bands, 58 irreducible k-points): 8 s on 4 vCPUs (Intel Xeon).", "BoltzTraP2, band interpolation and search for valleys (9 atoms, 18 bands, 58 irreducible k-points): 3 s on 4 vCPUs (Intel Xeon).", "Together these used 6.6 vCPU-minutes."]}}